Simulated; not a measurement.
{"formula": "CaUO4", "space_group": "R-3m", "property": "Seebeck coefficient against doping and temperature", "of": {"carriers": "holes"}, "method": {"name": "Boltzmann equation at a constant relaxation time, on HSE06's bands with spin–orbit coupling, as our own script fitted them to its levels and r²SCAN's", "program": "The DFT code and BoltzTraP2 26.3.1", "known_error": "In our only tests with gaps over 1 eV in r²SCAN, on three oxides and TiCoSb, whose gaps reach 2.2 eV, it fell short of all 14 measured coefficients, typically by a third."}, "notes": ["BoltzTraP2 interpolated the bands from 189 k-points that symmetry leaves distinct, and misses further points near the edges by about 1 meV.", "Each mass is that of one parabolic band with as many holes and the same conductivity or Seebeck coefficient.", "The values without an axis are for grains of all orientations side by side.", "While one sign of carrier conducts, the coefficient depends on how the relaxation time changes with energy, and not on its length. The second set of values has scattering in proportion to the density of states, which in doped crystals missed measurements by more, nearly always falling short, and sometimes had the wrong sign.", "Doping only moves the Fermi level in the static crystal's bands, which is crude at 10²¹ per cm³. Phonon drag and polarons are left out, and whether the crystal can be so doped or so heated isn't calculated.", "The remaining notes are on the crystal's structure and ground state.", "Where empty 5f levels set the gap, that in r²SCAN can be far narrower than a hybrid functional's, and we haven't tested it against measurement.", "With spin–orbit coupling a gap in r²SCAN is usually too narrow, so it needn't be nearer the real one than the gap without."], "caution": "Some of these results are doubtful; see the notes after them.", "values": {"net_doping_per_cm3": [1e+18, 1e+19, 1e+20, 1e+21], "seebeck_coefficient_microvolt_per_K": {"300 K": [788, 590, 392, 201], "600 K": [846, 647, 449, 250], "900 K": [871, 672, 474, 274]}, "seebeck_coefficient_with_scattering_by_density_of_states_microvolt_per_K": {"300 K": [748, 550, 355, 184], "600 K": [834, 636, 438, 242], "900 K": [858, 659, 461, 261]}, "seebeck_coefficient_by_axis_microvolt_per_K": {"a": {"300 K": [792, 594, 396, 205], "600 K": [847, 648, 450, 251], "900 K": [869, 671, 472, 273]}, "c": {"300 K": [740, 541, 344, 151], "600 K": [833, 635, 437, 245], "900 K": [889, 691, 493, 298]}}, "conductivity_over_relaxation_time_1e18_per_ohm_m_s": {"300 K": [0.0095, 0.095, 0.94, 8.9], "600 K": [0.0078, 0.078, 0.78, 7.6], "900 K": [0.0065, 0.065, 0.64, 6.3]}, "conductivity_over_relaxation_time_by_axis_1e18_per_ohm_m_s": {"a": {"300 K": [0.013, 0.13, 1.3, 12], "600 K": [0.011, 0.11, 1.1, 11], "900 K": [0.0091, 0.091, 0.91, 8.8]}, "c": {"300 K": [0.0023, 0.023, 0.23, 1.9], "600 K": [0.0014, 0.014, 0.14, 1.3], "900 K": [0.0012, 0.012, 0.12, 1.2]}}, "fermi_level_below_the_valence_band_top_eV": {"300 K": [-0.18, -0.12, -0.06, 0.01], "600 K": [-0.4, -0.28, -0.17, -0.04], "900 K": [-0.65, -0.47, -0.29, -0.11]}, "conductivity_mass_in_electron_masses": {"300 K": [3.0, 3.0, 3.0, 3.2], "600 K": [3.6, 3.6, 3.6, 3.7], "900 K": [4.4, 4.4, 4.4, 4.5]}, "seebeck_mass_in_electron_masses": {"300 K": [9.8, 9.8, 9.8, 9.7], "600 K": [7.7, 7.7, 7.6, 7.3], "900 K": [6.2, 6.2, 6.2, 6.0]}, "highest_power_factor_over_relaxation_time_1e10_W_per_m_K2_s": {"300 K": 36, "600 K": 48, "900 K": 47}, "doping_at_that_power_factor_per_cm3": {"300 K": 1e+21, "600 K": 1e+21, "900 K": 1e+21}, "seebeck_coefficient_at_that_power_factor_microvolt_per_K": {"300 K": 201, "600 K": 250, "900 K": 274}, "gap_of_these_bands_eV": 3.6}, "structure": {"cell": {"a": 3.874, "c": 17.617}, "sites": [["Ca", "3a", 0, 0, 0], ["U", "3b", 0, 0, 0.5], ["O", "6c", 0, 0, 0.137], ["O", "6c", 0, 0, 0.3884]], "relaxed_in": "r²SCAN", "starting_structure": "a calculated one from the Materials Project"}, "ground_state": {"method": "r²SCAN", "program": "dft", "energy_above_hull_meV_per_atom": 0, "magnetic_order": "none"}, "notes_on_the_results": {"notes": ["The bands are r²SCAN's, corrected by a fit to HSE06's own levels at 82 k-points. Near the edges the fit misses a point that is left out of it by about 10 meV, on average.", "The bands have a gap of 3.60 eV, against a gap of 2.34 eV in r²SCAN with spin–orbit coupling. HSE06 places f bands only roughly, so these results would be unreliable if the narrow f bands of U lay near a band edge, which this calculation doesn't tell.", "Within 0.3 eV of their top, the valence bands have maxima at a point near k = (0.21, 0, 0.8) (6 valleys), at a point near k = (0.31, 0.31, 0) (2 valleys, 0.20 eV lower) and at a point near k = (0.16, 0.17, 0.02) (6 valleys, 0.24 eV lower). Here k is in the reciprocal axes of the conventional cell. Valleys with a barrier of under 15 meV between them count as one.", "The highest power factor is sought among the dopings of 10¹⁷ to 10²¹ per cm³ that give the coefficient the carriers' own sign, and leave the Fermi level within 0.5 eV of the gap. At 300, 600 and 900 K it is still rising at one of those limits."]}, "run_times": {"this_property": ["r²SCAN+SOC single point with band energies, 3 runs (6 atoms, 108 k-points): from 9 s (bands at 16 k-points) to 21 s (bands at 50 k-points) on 4 vCPUs (Intel Xeon), summing to 44 s.", "r²SCAN+SOC single point with band energies (6 atoms, 108 k-points, bands at 135 k-points): 8 s on 16 vCPUs (AMD EPYC).", "Gaussian-process model of a hybrid's correction to the bands, 4 runs: 1 to 2 s each on 4 vCPUs (AMD EPYC), summing to 6 s.", "HSE06+SOC single point with band energies, 3 runs (6 atoms, 108 k-points, light settings): from 4.2 min (bands at 20 k-points) to 6.2 min (bands at 26 k-points) on 16 vCPUs (AMD EPYC), summing to 17 min.", "BoltzTraP2, band interpolation and Boltzmann transport (6 atoms, 8 bands, 189 irreducible k-points): 6 s on 4 vCPUs (AMD EPYC).", "BoltzTraP2, band interpolation and search for valleys (6 atoms, 8 bands, 189 irreducible k-points): 3 s on 4 vCPUs (AMD EPYC).", "Together these used 4.5 vCPU-hours."]}}